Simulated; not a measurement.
{"formula": "Zn2Co3O8", "space_group": "P6_3mc", "property": "band gap", "method": {"name": "HSE06, without phonons or spin–orbit coupling", "program": "dft", "known_error": "In our tests on 44 magnetic insulators of 3d metals, HSE06 missed the measured gap, mostly an edge of absorption, by 0.7 eV on average, and was usually too wide."}, "notes": ["Whether the gap is direct is judged in the zone of the magnetic cell, which is twice as large as the crystal's primitive cell and folds its bands.", "The remaining notes are on the crystal's structure and ground state.", "r²SCAN+U can choose the wrong magnetic order, or give one to a crystal that really has none."], "caution": "The crystal's structure or ground state is in some doubt; see the notes after the results.", "values": {"band_gap_eV": 2.32, "gap_type": "indirect", "least_direct_gap_eV": 2.36, "sizes_of_the_largest_moments_within_atomic_spheres_μB": {"Co": 0.82, "O": 0.17}}, "structure": {"cell": {"a": 5.645, "c": 9.215}, "sites": [["Zn", "2b", "1/3", "2/3", 0], ["Zn", "2b", "1/3", "2/3", 0.3956], ["Co", "6c", 0.1639, 0.8361, 0.6812], ["O", "2a", 0, 0, 0.0746], ["O", "2b", "1/3", "2/3", 0.7886], ["O", "6c", 0.1569, 0.8431, 0.2804], ["O", "6c", 0.4815, 0.5185, 0.5658]], "relaxed_in": "r²SCAN+U (U = 2.3 eV on Co)", "starting_structure": "a calculated one from the Materials Project"}, "ground_state": {"method": "r²SCAN+U", "program": "dft", "energy_above_hull_meV_per_atom": 112, "band_gap_eV": 1.34, "magnetic_order": "antiferromagnetic"}, "notes_on_the_results": {"notes": ["The remaining notes are on the crystal's structure and ground state.", "Learned potentials relaxed some other structures of this formula and put them higher, and DFT didn't calculate them, so one may still be lower."]}, "run_times": {"this_property": ["HSE06 single point with band energies (52 atoms, 16 k-points, bands at 3 k-points, spin-polarised): 3.1 min on 32 vCPUs (AMD EPYC)."]}}